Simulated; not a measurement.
{"formula": "Cs6Cr2O7", "space_group": "P2_1/c", "property": "magnetic ground state among collinear orders", "method": {"name": "r²SCAN+U (U = 1 eV on Cr)", "program": "dft", "known_error": "On oxides and halides with a U in our tests, it told rightly whether a magnet has a net moment or is an antiferromagnet in 158 of 184, missed measured ordered moments by 0.3 μB on average, and gave an order to 10 of 11 that really have none. Its competing phases and elements may have used one too. Put on one zero, their energies agreed within 0.13 meV per atom in nine of ten, but about one magnetic run in fifty ended in another state."}, "notes": ["The moments are spins alone, and a site's is that within a sphere whose radius is about 0.4 of its atom's shortest bond.", "In our tests on oxides, the gap in r²SCAN with a U missed measured ones by 0.5 eV on average, and was about as often too wide as too narrow."], "caution": "Some of these results are doubtful; see the notes after them.", "values": {"magnetic_order": "antiferromagnetic", "kind_of_order_is_decided_in_this_method": true, "net_moment_μB_per_formula_unit": 0.0, "site_moments_μB": {"Cr": [1.47, -1.47]}, "list_of_orders": [{"order": "spins opposed in all of the Cr–Cr pairs at 3.71 Å, none at 6.24 Å, none at 6.50 Å and all at 7.23 Å", "energy_meV_per_magnetic_atom": -38}, {"order": "spins opposed in all of the Cr–Cr pairs at 3.71 Å, half at 6.24 Å, half at 6.50 Å and all at 7.23 Å", "energy_meV_per_magnetic_atom": -38}, {"order": "the ground state's order (spins opposed in all of the Cr–Cr pairs at 3.71 Å, all at 6.24 Å, none at 6.50 Å and none at 7.23 Å)", "energy_meV_per_magnetic_atom": -38}, {"order": "spins opposed in all of the Cr–Cr pairs at 3.71 Å, half at 6.24 Å, half at 6.50 Å and none at 7.23 Å", "energy_meV_per_magnetic_atom": -38}, {"order": "parallel spins", "energy_meV_per_magnetic_atom": 0}]}, "structure": {"cell": {"a": 7.238, "b": 9.807, "c": 12.167, "beta": 125.62}, "sites": [["Cs", "4e", 0.0993, 0.215, 0.2204], ["Cs", "4e", 0.2967, 0.5263, 0.0494], ["Cs", "4e", 0.4595, 0.145, 0.0846], ["Cr", "4e", 0.1719, 0.6331, 0.6274], ["O", "2a", 0, 0, 0], ["O", "4e", 0.0012, 0.7189, 0.0687], ["O", "4e", 0.2313, 0.5828, 0.7835], ["O", "4e", 0.4228, 0.6598, 0.6386]], "relaxed_in": "r²SCAN+U (U = 1 eV on Cr)", "starting_structure": "a calculated one from the Materials Project"}, "ground_state": {"method": "r²SCAN+U", "program": "dft", "energy_above_hull_meV_per_atom": 0}, "notes_on_the_results": {"notes": ["By their coarse meshes of k-points, the list's energies can be several meV off.", "Spins are opposed in all of the Cr–Cr pairs at 3.69 Å. The spins form alternating (001) layers, 2.5 Å apart. The pairs that O bridges at over 140° are Cr–O–Cr at 3.69 Å (180°), all opposed.", "This is the lowest state found from 14 collinear starts. The list's distances and energies, per Cr, are from rougher runs with fewer k-points, on the structure relaxed from parallel spins. With the two compared states relaxed and with the full k-points, this state lies 39 meV per Cr below parallel spins. The order that is lowest in the list has no final run to set against this one, so the pattern of the opposed spins is in doubt. The list leaves out further states, from −38 up.", "The electrons with a U may settle in several states, and this is the lowest that a search found in this cell."]}}